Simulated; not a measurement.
{"step": "Mo(NH)Br3* → Mo(NH)Br2* + Br*", "face": "β-Mo₂N(001)", "about": "Part of a network of reactions for the thermal atomic layer deposition of Mo2N on itself. The slab was cut from the crystal at rev-vdW-DF2's lattice (a = 4.244, c = 7.987 Å), and is 10.3 Å thick, with its lowest 67% of atoms held and Mo and N outermost. In rev-vdW-DF2 it had the lowest surface energy of 12 endings with the film's own formula, of 8 low-index faces that aren't polar, each in its smallest cell. In rev-vdW-DF2's tests of this slab with Cl, CO and an adatom, a finer k-mesh than the energies' moved an energy of adsorption by up to 0.03 eV (1.3%), a wider cell (where the site was the same) by 0.01 eV (0.4%), and more held layers by 0.01 eV (0.6%), where the percentages are of those energies' mean size. In rev-vdW-DF2 3.5% of the bulk crystal's phonon modes are imaginary, down to 125i cm⁻¹, so it may distort, though this slab didn't. By that functional's static energies this ending would take up more N wherever the film is stable, so a lone fragment here binds to a face that would probably be partly covered. Vibrations are taken on a rigid slab, so by the reduced mass the stretch of a bond to one of its N, other than H's, can be a quarter or more too low. The film is taken to be this form of the crystal, though it may grow in another, or be amorphous.", "method": "Plane-wave PAW DFT in our DFT code. rev-vdW-DF2 made the structures and vibrations, from starts that learned potentials proposed, and r²SCAN+rVV10, optB88-vdW and RPBE are single points on those structures. optB88-vdW is close kin to rev-vdW-DF2, so their agreement shows little, and RPBE has no dispersion, so it binds large fragments too weakly. A star marks what is adsorbed. Each fragment is alone in its cell on a clean face, where a film that grows is crowded and rough. Energies are electronic, with no zero-point energy unless they say so. The slab is Mo72N36, with its lowest 72 atoms held, in a cell of 1.08 nm² by 25 Å, with a dipole correction. Its k-mesh is 2×2 shifted for structures and 3×3 shifted for energies, which are extrapolated from a Gaussian smearing of 0.2 eV. Each energy had a search for lower electronic states. rev-vdW-DF2's also tested for a magnet, and the other methods have spin only where it found one. Wavenumbers are with the slab held still, so by the reduced mass the stretch of a bond to one of its atoms is too low, by up to about half where that atom is much the lighter. Reactants and products are each at their lowest found, and apart, from runs that aren't among those timed here. Atoms count as bonded within 1.22 times the sum of their covalent radii plus 0.1 Å, and hollows of different stacking aren't told apart.", "search": "The learned potential PET-MAD began 18 scans and 40 guesses with the bonds half made, and refined the lowest, which it also tried at 24 other places. Another learned potential climbed from 32 copies of the lowest tops. DFT tried 4 of the lowest paths, and a lower one may exist. Moves between sites and conformers are taken to be faster than the step. One calculator jumped between all these structures, which is the likely cause of any warning on its trajectory's energy.", "known_errors": ["Against 15 barriers of small molecules on Ru, Rh, Ir and NiAl, derived from measurements (three are those of functionals that match molecular beams, one of them RPBE), the mean absolute error was 0.41 eV (46% of the mean size) in rev-vdW-DF2, 0.50 (55%) in r²SCAN+rVV10, 0.35 (39%) in optB88-vdW and 0.16 (18%) in RPBE. On average rev-vdW-DF2 put the 7 from the gas 0.56 eV (77%) too low, the 5 splittings on the surface 0.29 eV (31%) too low and the 3 recombinations 0.28 eV (22%) too high. In rev-vdW-DF2, 29 differences between them of over 0.2 eV (0.87 on average) were 58% off, and 86% had the right sign. So rev-vdW-DF2 missed our pass mark (0.2 eV and 25%, with differences under 50% off and 85% right in sign). RPBE met it. Trends between faces are barely tested. No measured case had a halogen, a precursor or a large ligand, or was on Mo or a silicide.", "In all 26 whole reactions that were checked against tabulated enthalpies (of metal halides, carbonyls and RuO₄), all four methods put the way from the gaseous precursor to the film too far uphill, by a mean 1.6 to 1.9 eV a molecule (47% to 57% of the mean size). Their spread doesn't show this error, and how it's shared among the steps is unknown.", "A random 162 steps were searched again on PET-MAD alone, about three times as hard and from another seed. In rev-vdW-DF2 its top was over 0.1 eV lower (about 14% of a typical barrier) in 24, and that much higher in 11. Only 10 of the lower ones were converged saddles that lead to the products, and those were at most 0.5 eV lower.", "As a test of the program alone, VASP made r²SCAN+rVV10 single points on the same structures for 1099 steps of smaller fragments without spin. Its barriers differed from our DFT code's by a mean 0.004 eV (0.6% of their mean size), and by at most 0.03."], "outcome": "The top is a saddle that was converged on DFT's forces, with a negative curvature along its mode. DFT relaxations from its two sides gave the structures before and after it. Those could stop at 0.05 eV/Å, so either may be a shelf and no true minimum.", "top_above_the_reactants_eV": {"rev-vdW-DF2": 0.25, "r²SCAN+rVV10": 0.24, "optB88-vdW": 0.24, "RPBE": 0.26, "range": "0.02 eV, 8% of their mean size (0.01 eV without RPBE)"}, "reaction_energy_eV": {"rev-vdW-DF2": -0.03, "r²SCAN+rVV10": -0.14, "optB88-vdW": -0.02, "RPBE": 0.14, "range": "0.28 eV, of values near zero (0.12 eV without RPBE)", "signs": "differ, but only by RPBE's"}, "rates": {"about": "By transition-state theory, at kT/h over the highest in free energy of the top and the two sides, with no tunnelling, diffusion or count of equivalent paths. Where two fragments meet, a constant is per site, and is to be multiplied by both coverages. The adsorbate's atoms vibrate harmonically on a rigid slab, with imaginary modes and those under 50 cm⁻¹ raised to that, which understates the entropy of what is loosely bound.", "°C": [200, 300, 400], "forward": {"rev-vdW-DF2_zero_point_change_to_the_top_eV": -0.01, "rev-vdW-DF2_prefactor_over_the_top_at_300_°C_per_s": "4.8e+12", "log10_rate_constant_per_s": {"rev-vdW-DF2": [10.1, 10.6, 10.9], "r²SCAN+rVV10": [10.3, 10.7, 11.0], "optB88-vdW": [10.3, 10.7, 11.0], "RPBE": [10.0, 10.5, 10.8], "range": [0.3, 0.2, 0.2], "range_without_RPBE": [0.2, 0.1, 0.1]}}, "backward": {"rev-vdW-DF2_zero_point_change_to_the_top_eV": -0.03, "rev-vdW-DF2_prefactor_over_the_top_at_300_°C_per_s": "3.2e+12", "log10_rate_constant_per_s": {"rev-vdW-DF2": [9.8, 10.3, 10.6], "r²SCAN+rVV10": [8.7, 9.4, 9.9], "optB88-vdW": [10.0, 10.5, 10.8], "RPBE": [11.5, 11.7, 11.8], "range": [2.8, 2.3, 1.9], "range_without_RPBE": [1.3, 1.1, 0.9]}}}, "in_rev-vdW-DF2": {"apart": {"Mo(NH)Br3*": "Mo to 4 Mo; Br to 1 Mo (×3); N to 1 Mo", "Mo(NH)Br2*": "Mo to 4 Mo and 1 N; Br to 1 Mo (×2); N to 2 Mo", "Br*": "Br to 4 Mo"}, "along_the_path": {"before": {"eV_against_the_top_on_the_structures_mesh": -0.26, "parting_Mo1–Br3_Å": 2.65, "bonded": "Mo to 4 Mo; Br to 1 Mo (×3); N to 1 Mo"}, "top": {"eV_against_the_top_on_the_structures_mesh": 0.0, "parting_Mo1–Br3_Å": 3.38, "bonded": "Mo to 4 Mo; Br to 1 Mo (×2); Br to 2 Mo; N to 1 Mo"}, "after": {"eV_against_the_top_on_the_structures_mesh": -0.03, "parting_Mo1–Br3_Å": 3.9, "bonded": "Mo to 4 Mo; Br to 1 Mo (×2); Br to 2 Mo; N to 1 Mo"}}, "at_the_top": {"bonds_to_the_slab_Å": {"Mo1–Mo(s)": [2.81, 2.86, 2.91, 3.03], "Br2–Mo(s)": [2.66], "Br3–Mo(s)": [2.63, 2.99], "Br4–Mo(s)": [2.68], "N5–Mo(s)": [2.01]}, "own_bonds_Å": {"Mo1–Br2": 2.56, "Mo1–Br4": 2.55, "Mo1–N5": 1.84, "N5–H6": 1.03}, "bader_charge_e": -1.27, "bader_charges_e": {"Mo1": 0.98, "Br2": -0.5, "Br3": -0.54, "Br4": -0.5, "N5": -1.09, "H6": 0.38}, "work_function_eV": {"clean": 4.15, "with_it": 4.16}, "d_band_centre_of_the_bonded_atoms_when_clean_eV": -0.31, "largest_move_of_a_slab_atom_Å": 0.23, "wavenumbers_cm-1": "47i 47 62 68 73 90 116 121 148 151 182 233 242 437 484 691 781 3315", "structure_Å": "Mo1 0.00 0.00 1.78; Br2 1.54 -1.95 2.38; Br3 -2.18 -2.58 2.00; Br4 -1.99 1.45 2.44; N5 1.27 1.34 1.81; H6 1.71 1.81 2.61; Mo(s) -1.57 -1.51 -0.33; Mo(s) 1.37 1.44 -0.20; Mo(s) -1.56 1.44 -0.21; Mo(s) 1.42 -1.46 -0.23; Mo(s) -1.66 -4.47 -0.25"}}, "doubts": ["Some of these results are doubtful; see the notes after them."], "notes_on_the_results": {"doubts": ["Mo(NH)Br3* had the program's warning on its electronic state: density in vacuum.", "The top had the program's warning on its electronic state: density in vacuum."]}, "run_times": ["a search for a fragment's poses with the learned potential PET-MAD (114 atoms): 861 s on 16 vCPUs (AMD EPYC).", "a search for a step's saddles with the learned potential PET-MAD (114 atoms): 658 s on 16 vCPUs (AMD EPYC).", "rev-vdW-DF2 search for a saddle and its ends in our DFT code, with the learned potential PET-MAD choosing the steps, 2 runs (114 atoms): 1,729 to 2,389 s each on 16 vCPUs (Intel Xeon).", "rev-vdW-DF2 relaxation of a slab in our DFT code (108 atoms): 56 s on 16 vCPUs (AMD EPYC).", "rev-vdW-DF2 single point on a slab in our DFT code, with a search for lower electronic states, 3 runs (108 to 114 atoms): 35 to 957 s each on 16 vCPUs (AMD EPYC, Intel Xeon).", "r²SCAN+rVV10 single point on a slab in our DFT code, with a search for lower electronic states, 2 runs (108 to 114 atoms): 332 to 554 s each on 16 vCPUs (Intel Xeon).", "optB88-vdW single point on a slab in our DFT code, with a search for lower electronic states, 2 runs (108 to 114 atoms): 117 to 247 s each on 16 vCPUs (AMD EPYC, Intel Xeon).", "RPBE single point on a slab in our DFT code, with a search for lower electronic states, 2 runs (108 to 114 atoms): 180 to 193 s each on 16 vCPUs (Intel Xeon).", "searches for saddles and their ends with a learned potential, and not DFT (114 atoms): 21 s on one shared H100.", "rev-vdW-DF2 force constants of an adsorbate by finite differences in our DFT code (114 atoms): 4,215 s on 16 vCPUs (Intel Xeon)."]}